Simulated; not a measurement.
{"formula": "KSr2Cd2Sb3", "space_group": "Pnma", "property": "relaxed structure and formation energy", "method": {"name": "r²SCAN+rVV10", "program": "dft"}, "notes": ["A learned potential took the relaxation's first steps, and DFT finished it. No distortion of lower symmetry was looked for, except any that an order of spins or orbitals brings, so the crystal may be unstable against one.", "The values with spin–orbit coupling rest on a further run, with no atom moved. All the others leave it out.", "The hull is built from a list of measured and predicted phases of these elements, in the same method. Most of those were relaxed by a learned potential and then loosely by DFT, which in a few left the potential's cell as it was.", "A label such as Sr1 counts that element's sites, in the structure's order.", "The formation energy is relative to bcc K, fcc Sr (ferromagnetic in r²SCAN+rVV10, unlike the real metal; the moments lower that metal by about 8 meV per Sr atom), hcp Cd and rhombohedral Sb.", "Our list of phases has no other structure of this formula, so none was compared.", "Its band edges weren't searched for again with spin–orbit coupling, so its gap with that may be too wide. Its two gaps alone don't show whether spin–orbit coupling has inverted the bands.", "With spin–orbit coupling a gap in r²SCAN+rVV10 is usually too narrow, unless the bands are inverted, so it needn't be nearer the real one than the gap without."], "caution": "Some of these results are doubtful; see the notes after them.", "values": {"formation_energy_eV_per_atom": -0.859, "energy_above_hull_meV_per_atom": 0, "cohesive_energy_eV_per_atom": 2.84, "band_gap_eV": 0.45, "gap_is_direct": true, "least_direct_gap_eV": 0.45, "density_g_per_cm3": 5.31, "volume_Å3_per_atom": 31.43, "magnetic_order": "none", "formation_energy_with_spin_orbit_eV_per_atom": -0.86, "band_gap_with_spin_orbit_eV": 0.27, "least_direct_gap_with_spin_orbit_eV": 0.27, "dimensions_of_bonding": 3, "is_polar": false, "nearest_neighbours_Å": {"Cd–Sb": 2.83, "Sr–Sb": 3.31, "K–Sb": 3.41}, "neighbours": {"K": "5 Sb (2 at 3.41, 2 at 3.57 and 1 at 3.89 Å), 3 Cd (2 at 3.62 and 1 at 3.86 Å) and 2 K at 3.72 Å [1 more Sb at 4.37 Å]", "Sr1": "6 Sb (1 at 3.31, 3 at 3.40 and 2 at 3.56 Å) and 3 Cd (1 at 3.44 and 2 at 3.84 Å)", "Sr2": "6 Sb at 3.34 to 3.81 Å and 5 Cd (2 at 3.39, 2 at 3.70 and 1 at 3.82 Å)", "Cd1": "4 Sb (2 at 2.83, 1 at 2.98 and 1 at 3.05 Å), 4 Sr (2 at 3.39 and 2 at 3.84 Å) and 1 K at 3.86 Å", "Cd2": "4 Sb (1 at 2.89, 1 at 2.92 and 2 at 2.98 Å), 4 Sr (1 at 3.44, 2 at 3.70 and 1 at 3.82 Å) and 2 K at 3.62 Å", "Sb1": "2 Cd at 2.89 and 2.98 Å (114° apart), 4 Sr (2 at 3.40 and 2 at 3.41 Å) and 3 K (2 at 3.57 and 1 at 3.89 Å)", "Sb2": "3 Cd (2 at 2.83 and 1 at 2.92 Å), 3 Sr (1 at 3.31, 1 at 3.40 and 1 at 3.81 Å) and 2 K at 3.41 Å", "Sb3": "3 Cd (2 at 2.98 and 1 at 3.05 Å) and 5 Sr (1 at 3.34, 2 at 3.45 and 2 at 3.56 Å)"}, "lowest_mixture_of_other_formulas": [{"formula": "Sr2CdSb2", "space_group": "Cmc2_1", "share_of_atoms": 0.625, "formation_energy_eV_per_atom": -1.027, "structure_is_by_analogy": true}, {"formula": "KCdSb", "space_group": "Pnma", "share_of_atoms": 0.375, "formation_energy_eV_per_atom": -0.52, "structure_is_by_analogy": true}], "energy_above_that_mixture_meV_per_atom": -23}, "structure": {"cell": {"a": 12.703, "b": 4.841, "c": 16.355}, "sites": [["K", "4c", 0.0923, 0.25, 0.0481], ["Sr", "4c", 0.1344, 0.25, 0.7823], ["Sr", "4c", 0.399, 0.25, 0.9251], ["Cd", "4c", 0.1308, 0.25, 0.2821], ["Cd", "4c", 0.1994, 0.25, 0.5779], ["Sb", "4c", 0.29, 0.25, 0.416], ["Sb", "4c", 0.3758, 0.25, 0.6928], ["Sb", "4c", 0.4202, 0.25, 0.1287]], "relaxed_in": "r²SCAN+rVV10", "before_relaxation": {"source": "a calculated one from the Materials Project", "space_group": "Pnma", "cell": {"a": 12.968, "b": 4.905, "c": 16.576}, "sites": [["K", "4c", 0.093, 0.25, 0.042], ["Sr", "4c", 0.1369, 0.25, 0.7777], ["Sr", "4c", 0.3986, 0.25, 0.9227], ["Cd", "4c", 0.1294, 0.25, 0.2774], ["Cd", "4c", 0.1998, 0.25, 0.573], ["Sb", "4c", 0.2882, 0.25, 0.4111], ["Sb", "4c", 0.3786, 0.25, 0.688], ["Sb", "4c", 0.4201, 0.25, 0.1268]]}}, "notes_on_the_results": {"notes": ["With a gap as narrow as this crystal's, r²SCAN+rVV10 can put the wrong valley lowest, as it does in Ge.", "The relaxed crystal is itself among the listed phases, one from the Materials Project, and the Materials Project or the COD lists a sample in its space group.", "No moments survive from a start with parallel spins.", "The band gap is direct, at Γ.", "In r²SCAN+rVV10, a gap as narrow as this crystal's is often half the real one, or less."], "on_the_method": {"known_error": "On compounds with a large volume per atom in our tests, it missed measured formation enthalpies by 0.06 eV per atom and volumes by 1.7% on average. Its competing phases and elements may have used any of our builds. Put on one zero, their energies agreed within 0.13 meV per atom in nine of ten, but about one magnetic run in fifty ended in another state."}}, "run_times": {"relaxation_and_ground_state": ["The learned potential PET-MAD, first guess at the structure, which DFT may not use (32 atoms): 12 s on 4 vCPUs (AMD EPYC).", "r²SCAN+rVV10 single point, 3 runs (32 atoms): from 20 s to 25 s (both of those: 48 k-points) on 16 vCPUs (AMD EPYC), summing to 68 s.", "r²SCAN+rVV10 single point (32 atoms, 12 k-points): 37 s on 4 vCPUs (AMD EPYC).", "r²SCAN+rVV10 relaxation (32 atoms, 20 k-points, 5 steps): 26 s on 16 vCPUs (AMD EPYC).", "r²SCAN+rVV10 single point with band energies, 2 runs (32 atoms, 24 k-points): 19 s (bands at 4 k-points) and 57 s (bands at 66 k-points) on 16 vCPUs (AMD EPYC).", "r²SCAN+rVV10+SOC single point with band energies (32 atoms, 12 k-points, bands at 11 k-points): 77 s on 16 vCPUs (AMD EPYC).", "Together these used 69 vCPU-minutes."]}}